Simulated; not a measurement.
{"material": "amorphous In₃₅Sn₂₇Ge₂₃Zn₁₅ oxide", "family": "amorphous oxide semiconductors", "design": {"base": "In", "second": "Zn", "second_percent": 15, "third": "Sn", "third_percent": 27, "fourth": "Ge", "fourth_percent": 23}, "nominal_atomic_percent": {"Ge": 8.6, "In": 13.08, "O": 62.62, "Sn": 10.09, "Zn": 5.61}, "method": "One cell of this glass, which learned potentials quenched from the melt and DFT then relaxed. One cell's values scatter about the glass's. Springs kept the hot anions from pairing. So fast a quench leaves more disorder than a real glass has, and the composition may really crystallise or unmix. VASP then calculated the cells in r²SCAN+rVV10 at one k-point, without spin. A cell counts as relaxed if no force is over 0.15 eV/Å. A learned potential proposes how the ions follow a strain or a field, and directions in which it slides are pinned. That can leave one cell's modulus a fifth too high. The moduli are Voigt's averages, an upper bound. Neighbours are counted within 1.32 times the cation's usual distance to its three nearest anions, and their means are over the cations. The mean bond length averages each kind of bond's median. The formation energy is from the elements' crystals and molecules, whose runs had their own cutoff and k-meshes, with no correction. The electrons' responses are plain r²SCAN's. The spectrum is of independent electrons on a finer mesh, with the empty bands raised by HSE06's shift. Tauc's line is fitted where α is 30,000 to 200,000 per cm, and no gap is given where it ends well below the cells' lowest transitions. The index is at 633 nm, from ε∞ in a finite field, with that spectrum's dispersion.", "check_against_measurements": {"summary": "Against measurements on dense films and bulk glasses of oxides and oxynitrides, this method's mean error, and its root-mean-square error in a change, were: density 1% low and 5% (45 cases); Young's modulus 18% low and 21% (29 cases); index 1% high and 3% (34 cases); dielectric constant κ 3% low and 37% (76 cases); Tauc gap 13% low and 23% (31 cases, and 1 with no value). Over amorphous materials of all sorts, they were 1% high and 2% for 50 bond lengths, and 1% high and 13% for 53 coordination numbers. No formation energy or thermal conductivity was compared.", "properties": {"density": {"bar": "met", "least_change_taken_as_resolved": "12%"}, "Young's modulus": {"bar": "missed, with an error in a change of 21% (23% among films), against a bar of 11% and 64% for predicting no change", "least_change_taken_as_resolved": "26%"}, "refractive index": {"bar": "missed, with an error in a change of 4.1% among films, against a bar of 3.5% and 19% for predicting no change", "least_change_taken_as_resolved": "7%"}, "dielectric constant κ": {"bar": "missed, with an error in a change of 37% (45% among films), against a bar of 15% and 90% for predicting no change", "least_change_taken_as_resolved": "57%"}, "mean bond length": {"bar": "missed, with an error in a change of 2.7% among films, against a bar of 2% and 22% for predicting no change", "least_change_taken_as_resolved": "4%"}, "mean coordination number": {"bar": "missed, with an error in a change of 13% (15% among films), against a bar of 10% and 69% for predicting no change", "least_change_taken_as_resolved": "17%"}}}, "atoms_in_the_cell": {"Ge": 8, "In": 14, "O": 64, "Sn": 11, "Zn": 5}, "density_g_per_cm3": 5.996, "youngs_modulus_gpa": 99.471, "mean_coordination": 5.289, "mean_bond_length_angstrom": 2.044, "formation_energy_ev_per_atom": -1.744, "bulk_modulus_gpa": 82.037, "shear_modulus_gpa": 38.32, "failures": [], "structure_from_the_learned_potential": {"cubic_cell_side_angstrom": 11.062, "positions_angstrom": {"Ge": [[1.149, 9.529, 2.316], [3.939, 8.726, 8.881], [4.958, 9.349, 2.736], [9.805, 6.26, 2.63], [0.593, 4.299, 5.04], [1.756, 7.503, 0.218], [6.769, 8.492, 6.674], [9.67, 0.614, 2.818]], "In": [[2.809, 3.92, 10.914], [4.735, 6.016, 4.855], [5.926, 3.243, 6.63], [3.462, 0.526, 0.846], [0.903, 1.979, 7.782], [8.969, 5.559, 6.17], [5.224, 3.16, 2.904], [9.192, 2.013, 6.115], [4.667, 5.981, 1.363], [0.94, 9.605, 8.643], [3.802, 9.236, 5.784], [6.749, 0.089, 8.59], [7.154, 7.077, 3.214], [9.437, 8.755, 0.215]], "O": [[9.899, 4.269, 10.16], [8.069, 7.335, 6.901], [3.687, 9.83, 3.734], [2.838, 6.021, 0.324], [0.408, 6.674, 10.461], [0.302, 8.836, 0.929], [3.19, 2.16, 7.302], [2.646, 8.667, 7.691], [6.173, 7.674, 5.042], [6.517, 1.063, 10.678], [6.064, 5.126, 3.421], [10.838, 0.786, 6.389], [10.125, 9.255, 9.361], [8.901, 11.037, 1.405], [1.582, 3.672, 9.133], [1.559, 3.649, 6.338], [8.857, 7.633, 2.004], [0.245, 8.933, 6.644], [3.718, 1.869, 10.428], [1.239, 8.795, 3.969], [7.25, 10.151, 6.222], [4.67, 4.93, 6.643], [1.605, 1.189, 4.389], [2.439, 8.165, 1.841], [5.712, 1.989, 8.311], [5.064, 8.4, 7.222], [10.846, 10.469, 3.339], [7.305, 3.801, 10.227], [2.428, 10.767, 6.191], [0.433, 6.397, 2.341], [6.637, 9.902, 3.162], [8.54, 7.077, 10.067], [4.79, 7.545, 9.847], [4.86, 3.85, 0.888], [4.607, 10.378, 9.064], [2.422, 8.777, 10.182], [10.48, 2.089, 2.409], [7.376, 9.372, 0.247], [5.273, 7.685, 2.471], [9.948, 3.872, 5.187], [10.312, 6.23, 7.653], [1.271, 3.916, 3.513], [7.161, 9.071, 8.573], [1.568, 0.465, 8.99], [6.55, 6.384, 0.579], [3.076, 7.296, 5.263], [4.26, 4.24, 9.34], [1.68, 0.054, 1.703], [6.437, 1.4, 2.747], [3.461, 5.636, 3.145], [1.96, 5.969, 8.006], [1.258, 3.055, 0.851], [7.196, 2.084, 5.539], [8.917, 6.3, 4.178], [3.49, 1.941, 2.419], [8.784, 0.633, 4.305], [10.293, 3.212, 7.75], [7.759, 4.196, 7.267], [4.938, 10.227, 1.181], [9.221, 4.885, 1.692], [0.718, 6.072, 5.085], [4.553, 2.888, 4.882], [4.953, 0.177, 5.563], [8.413, 1.35, 8.199]], "Sn": [[6.759, 0.335, 4.642], [1.946, 6.857, 3.577], [0.279, 5.262, 9.028], [3.347, 1.372, 5.385], [1.48, 2.141, 2.637], [5.545, 2.85, 10.173], [6.891, 0.01, 1.264], [8.638, 3.223, 8.865], [3.057, 4.318, 7.689], [6.688, 7.853, 10.209], [0.634, 10.393, 5.303]], "Zn": [[1.361, 7.247, 6.642], [10.534, 3.7, 0.973], [8.193, 5.386, 0.072], [3.498, 0.828, 8.706], [9.318, 7.885, 8.3]]}}, "structure_relaxed_by_dft": {"cubic_cell_side_angstrom": 11.03, "positions_angstrom": {"Ge": [[1.158, 9.494, 2.333], [3.917, 8.696, 8.877], [4.911, 9.317, 2.732], [9.793, 6.249, 2.622], [0.59, 4.261, 5.011], [1.72, 7.503, 0.229], [6.742, 8.468, 6.659], [9.638, 0.615, 2.81]], "In": [[2.805, 3.897, 10.885], [4.738, 5.997, 4.834], [5.897, 3.24, 6.609], [3.417, 0.475, 0.759], [0.899, 1.983, 7.779], [8.95, 5.54, 6.142], [5.202, 3.164, 2.887], [9.164, 1.999, 6.096], [4.63, 6.004, 1.298], [0.933, 9.604, 8.639], [3.771, 9.191, 5.779], [6.752, 0.091, 8.57], [7.135, 7.058, 3.199], [9.414, 8.733, 0.205]], "O": [[9.881, 4.253, 10.14], [8.042, 7.304, 6.873], [3.636, 9.811, 3.73], [2.789, 6.006, 0.302], [0.381, 6.7, 10.392], [0.311, 8.79, 0.936], [3.207, 2.16, 7.272], [2.613, 8.635, 7.686], [6.141, 7.684, 5.024], [6.507, 1.072, 10.657], [6.101, 5.094, 3.467], [10.811, 0.786, 6.386], [10.079, 9.28, 9.335], [8.871, 11.02, 1.388], [1.581, 3.663, 9.111], [1.562, 3.628, 6.316], [8.845, 7.627, 1.994], [0.191, 8.903, 6.647], [3.713, 1.877, 10.378], [1.22, 8.741, 3.986], [7.23, 10.137, 6.218], [4.658, 4.927, 6.624], [1.597, 1.17, 4.36], [2.456, 8.144, 1.855], [5.724, 1.984, 8.291], [5.032, 8.365, 7.226], [10.81, 10.425, 3.328], [7.29, 3.801, 10.198], [2.398, 10.728, 6.187], [0.456, 6.365, 2.31], [6.602, 9.866, 3.153], [8.529, 7.05, 10.012], [4.773, 7.517, 9.858], [4.854, 3.863, 0.88], [4.6, 10.348, 9.074], [2.426, 8.794, 10.188], [10.457, 2.09, 2.413], [7.347, 9.343, 0.245], [5.24, 7.651, 2.475], [9.909, 3.838, 5.149], [10.303, 6.229, 7.607], [1.305, 3.89, 3.492], [7.141, 9.042, 8.546], [1.573, 0.486, 9.0], [6.546, 6.373, 0.596], [3.073, 7.252, 5.248], [4.266, 4.248, 9.307], [1.654, 0.049, 1.674], [6.428, 1.398, 2.747], [3.476, 5.599, 3.108], [1.96, 5.957, 7.982], [1.251, 3.03, 0.832], [7.17, 2.071, 5.543], [8.905, 6.302, 4.17], [3.501, 1.91, 2.351], [8.765, 0.61, 4.31], [10.273, 3.238, 7.72], [7.733, 4.193, 7.253], [4.91, 10.188, 1.172], [9.201, 4.867, 1.698], [0.704, 6.037, 5.053], [4.528, 2.877, 4.855], [4.929, 0.16, 5.548], [8.438, 1.333, 8.203]], "Sn": [[6.732, 0.335, 4.631], [1.958, 6.812, 3.566], [0.276, 5.254, 8.999], [3.328, 1.36, 5.366], [1.501, 2.114, 2.605], [5.536, 2.851, 10.15], [6.858, 0.004, 1.265], [8.619, 3.219, 8.84], [3.054, 4.314, 7.669], [6.682, 7.82, 10.173], [0.605, 10.346, 5.301]], "Zn": [[1.297, 7.213, 6.631], [10.495, 3.66, 0.995], [8.188, 5.371, 0.072], [3.512, 0.831, 8.659], [9.308, 7.906, 8.239]]}}, "run_times": ["melt and quench on the learned potential PET-MAD-S 1.6 (with VASP's single points, to correct its pressure), 6 runs (97 to 104 atoms): 2,899 to 5,996 s each on 16 vCPUs (AMD EPYC, Intel Xeon).", "r²SCAN+rVV10 relaxation in VASP, 6 runs (97 to 104 atoms): 694 to 2,972 s each on 16 vCPUs (AMD EPYC, Intel Xeon).", "r²SCAN response to a field in VASP, 4 runs (97 to 104 atoms): 1,528 to 2,934 s each on 16 vCPUs (AMD EPYC, Intel Xeon).", "r²SCAN+rVV10 force constants in VASP, 4 runs (97 to 104 atoms): 2,004 to 2,540 s each on 16 vCPUs (AMD EPYC, Intel Xeon).", "r²SCAN+rVV10 elastic constants in VASP, 6 runs (97 to 104 atoms): 2,692 to 5,313 s each on 16 vCPUs (AMD EPYC).", "HSE06 levels in VASP, 4 runs (97 to 104 atoms): 279 to 556 s each on 16 vCPUs (AMD EPYC).", "r²SCAN optical spectrum in VASP, 4 runs (97 to 104 atoms): 996 to 2,529 s each on 16 vCPUs (AMD EPYC, Intel Xeon)."]}